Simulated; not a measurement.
{"material": "TiRh₃ on 4H-SiC(0001)", "family": "contacts to silicon carbide", "design": {"semiconductor": "4H-SiC", "face": "(0001)", "contact": "TiRh3"}, "name": "TiRh₃ on 4H-SiC(0001)", "semiconductor": "4H-SiC", "semiconductor_face": "(0001)", "contact": "TiRh3", "contact_structure": "relaxed from COD 1537861", "contact_space_group": "Pm-3m", "spin": "none, so any magnetic order is left out", "terminating_element": null, "segregated_element": null, "method": "Periodic cells of alternating semiconductor and contact, each with two interfaces and its own orientation of the contact, which takes the strain. The learned potential PET-MAD chose each cell's endings and arrangement. Our DFT code then relaxed all but the semiconductor's middle in r²SCAN (PAW, 480 eV). A barrier joins r²SCAN's Fermi level to the bulk's HSE06 band edges through the electrostatic potential in that middle, with spin–orbit coupling in the valence edge. It is the named face's, and the interface energy is the mean of that face's and the opposite one's. The interface energy is against the bulk semiconductor and the strained contact, whose strain energy is the learned potential's, at the chemical potentials given, and against the pure element for any added atoms. A relaxation has settled once its forces are under 0.12 eV/Å and the next step promises under 0.03 eV, or once they are under 0.35 eV/Å and two steps have gained under 0.03 eV.", "check_against_measurements": {"summary": "This method failed its comparison with measurements on such contacts. Against 8 published barriers of cleanly laid or reacted contacts on bare 6H-SiC, it was 0.39 eV off (root mean square), and 0.18 eV too high on average. Seven more, on oxygen-covered 3C-SiC, were 0.71 eV too low. Over all 15, the difference between two contacts was 0.51 eV off, which is worse than the 0.41 eV of predicting none, and had the right sign in only 12 of 23 pairs that differ by 0.2 eV or more. Most compounds, and interface energies, are unchecked. The calculated gaps are 0.11 to 0.14 eV under the measured ones in Hara's thesis (Kyoto University). So these values are this method's, and aren't known to be a real contact's.", "properties": {}}, "notes": ["with one cell, the barrier is that of the arrangement found, and another search could give a different one", "on this polar face the barrier is rough, as the potential's slope in the semiconductor's middle is followed in a straight line to the face", "every interface is clean and at 0 K; the search lets the outer 3 to 4 Å of each crystal mix, which for a reactive metal can take up most or all of the contact, as that may be only 11 Å thick", "the search is short and can miss the lowest arrangement, and the barriers have no image lowering or band bending", "the k-mesh is shifted to leave out the zone's centre, so states at a band's very edge aren't sampled; a negative barrier means that the Fermi level lies in the band, and its size is rough", "VASP supplied the band edges' small steps from the k-mesh to the true extrema, and the spin–orbit shift", "the search could add or remove outer atoms, so the element that meets the contact needn't be the one that usually ends this face"], "electron_barrier_eV": 1.44, "hole_barrier_eV": 1.7, "hse06_band_gap_eV": 3.14, "interface_energy_J_per_m2": 0.65, "values_are": "means over the cells", "cells_without_a_result": 0, "barrier_standard_error_eV": 0.27, "barrier_standard_error_is": "from the 0.27 eV by which such a contact's cells usually scatter", "chemical_potentials_against_the_elements_eV": {"Si": -0.36, "C": -0.36, "Ti": -1.35, "Rh": -0.45}, "cells": [{"contact_face": "(111)", "contact_strains_percent": [-1.4, -1.4], "area_angstrom2": 24.6, "formula": "C24Rh16Si29Ti6", "electron_barrier_eV": 1.44, "hole_barrier_eV": 1.7, "interface_energy_J_per_m2": 0.65, "rough_electron_barrier_at_the_opposite_face_eV": 1.35, "k_mesh": [6, 6, 1], "largest_force_eV_per_angstrom": 0.064, "relaxation_settled": true, "thickest_mixed_layer_angstrom": 1.0, "contact_atoms": 22, "contact_atoms_over_3.6_angstrom_from_the_semiconductors": 8, "structure_from_the_learned_potential": {"lattice_angstrom": [[0.0, 5.327, 0.0], [-4.614, -2.664, 0.0], [1.947, 2.907, 35.556]], "species": ["Ti", "Rh", "Rh", "Rh", "Si", "Ti", "Rh", "Rh", "Si", "Si", "Si", "C", "C", "C", "Si", "Si", "Si", "C", "C", "C", "Si", "Si", "Si", "C", "C", "C", "Si", "Si", "Si", "C", "C", "C", "Si", "Si", "Si", "C", "C", "C", "Si", "Si", "Si", "C", "C", "C", "Si", "Si", "Si", "C", "C", "C", "Si", "Si", "Si", "C", "C", "C", "Si", "Si", "Si", "Ti", "Rh", "Rh", "Si", "Rh", "Rh", "Rh", "Ti", "Ti", "Rh", "Rh", "Rh", "Ti", "Rh", "Rh", "Rh"], "cartesian_positions_angstrom": [[-3.993, -0.195, -14.073], [-1.564, 3.768, -13.988], [-3.93, 2.438, -13.989], [-1.654, 1.084, -13.771], [-2.951, 3.566, -12.19], [-0.585, -0.29, -11.816], [-3.118, 0.422, -11.296], [-1.182, 2.403, -11.276], [-3.126, 2.128, -9.746], [-1.825, 4.268, -9.748], [-4.326, -1.104, -9.729], [-3.076, 1.791, -7.874], [-1.551, 4.431, -7.87], [-4.597, -0.898, -7.866], [-1.537, 0.889, -7.271], [-4.611, 0.886, -7.27], [-3.075, 3.548, -7.196], [-1.538, 0.888, -5.367], [-3.074, -1.778, -5.326], [-4.615, 0.888, -5.367], [-4.617, -0.886, -4.723], [-1.534, 4.442, -4.722], [-3.076, 1.77, -4.722], [-4.614, -0.888, -2.836], [-1.538, 4.44, -2.836], [-3.076, 1.776, -2.836], [-3.076, 0.0, -2.205], [0.0, 0.0, -2.205], [-1.538, 2.664, -2.205], [-3.076, 0.0, -0.312], [0.0, 0.0, -0.312], [-1.538, 2.664, -0.312], [-4.614, -0.888, 0.312], [-1.538, 4.44, 0.312], [-3.076, 1.776, 0.312], [-4.614, -0.888, 2.199], [-1.538, 4.44, 2.199], [-3.076, 1.776, 2.199], [-1.538, 0.888, 2.83], [-3.076, -1.776, 2.83], [-4.614, 0.888, 2.83], [-1.54, 0.891, 4.726], [-3.072, -1.773, 4.726], [-4.614, 0.887, 4.727], [-4.613, -0.895, 5.348], [-1.532, 4.446, 5.35], [-3.083, 1.781, 5.35], [-4.611, -0.9, 7.239], [-1.528, 4.449, 7.242], [-3.087, 1.785, 7.242], [-1.536, 2.666, 7.842], [-3.076, 0.003, 7.848], [-4.615, 2.664, 7.918], [-1.531, 2.664, 9.7], [-3.08, 0.002, 9.715], [-0.005, 5.317, 9.909], [-4.615, -0.829, 10.39], [-1.619, 4.39, 10.428], [-2.993, 1.75, 10.433], [-0.053, 0.067, 12.552], [-2.232, 3.988, 12.697], [-2.555, 1.314, 12.702], [-0.108, 2.666, 12.771], [-4.296, -1.338, 14.741], [-4.334, 1.344, 14.813], [-1.998, 0.02, 14.983], [-2.014, 2.637, 15.005], [-3.501, 0.021, 17.103], [-1.182, 1.341, 17.162], [-3.505, 2.679, 17.102], [-1.173, 3.999, 17.147], [-0.405, -0.004, 19.343], [-2.723, -1.312, 19.314], [-0.426, 2.677, 19.405], [-2.753, 1.35, 19.383]]}, "structure_relaxed_in_r2scan": {"lattice_angstrom": [[0.0, 5.327, 0.0], [-4.614, -2.664, 0.0], [1.947, 2.92, 35.543]], "species": ["Ti", "Rh", "Rh", "Rh", "Si", "Ti", "Rh", "Rh", "Si", "Si", "Si", "C", "C", "C", "Si", "Si", "Si", "C", "C", "C", "Si", "Si", "Si", "C", "C", "C", "Si", "Si", "Si", "C", "C", "C", "Si", "Si", "Si", "C", "C", "C", "Si", "Si", "Si", "C", "C", "C", "Si", "Si", "Si", "C", "C", "C", "Si", "Si", "Si", "C", "C", "C", "Si", "Si", "Si", "Ti", "Rh", "Rh", "Si", "Rh", "Rh", "Rh", "Ti", "Ti", "Rh", "Rh", "Rh", "Ti", "Rh", "Rh", "Rh"], "cartesian_positions_angstrom": [[-3.945, -0.215, -14.152], [-1.55, 3.727, -14.0], [-3.914, 2.396, -13.987], [-1.634, 1.062, -13.755], [-2.958, 3.561, -12.204], [-0.617, -0.264, -11.826], [-3.146, 0.425, -11.277], [-1.201, 2.41, -11.244], [-3.126, 2.141, -9.74], [-1.845, 4.27, -9.738], [-4.32, -1.089, -9.726], [-3.075, 1.797, -7.873], [-1.549, 4.438, -7.871], [-4.598, -0.894, -7.861], [-1.538, 0.893, -7.272], [-4.612, 0.891, -7.272], [-3.074, 3.555, -7.192], [-1.54, 0.89, -5.363], [-3.076, -1.774, -5.32], [-4.614, 0.891, -5.363], [-4.619, -0.883, -4.725], [-1.534, 4.444, -4.725], [-3.076, 1.772, -4.724], [-4.614, -0.888, -2.836], [-1.538, 4.44, -2.836], [-3.076, 1.776, -2.836], [-3.076, 0.0, -2.205], [0.0, 0.0, -2.205], [-1.538, 2.664, -2.205], [-3.076, 0.0, -0.312], [0.0, 0.0, -0.312], [-1.538, 2.664, -0.312], [-4.614, -0.888, 0.312], [-1.538, 4.44, 0.312], [-3.076, 1.776, 0.312], [-4.614, -0.888, 2.199], [-1.538, 4.44, 2.199], [-3.076, 1.776, 2.199], [-1.538, 0.888, 2.83], [-3.076, -1.776, 2.83], [-4.614, 0.888, 2.83], [-1.545, 0.895, 4.724], [-3.076, -1.769, 4.724], [-4.618, 0.89, 4.725], [-4.618, -0.89, 5.351], [-1.536, 4.45, 5.351], [-3.087, 1.786, 5.352], [-4.622, -0.892, 7.24], [-1.538, 4.456, 7.241], [-3.094, 1.792, 7.243], [-1.546, 2.676, 7.851], [-3.086, 0.011, 7.852], [-4.625, 2.671, 7.92], [-1.546, 2.686, 9.708], [-3.1, 0.021, 9.715], [-0.019, 5.336, 9.911], [-4.633, -0.811, 10.389], [-1.64, 4.42, 10.443], [-3.007, 1.767, 10.441], [-0.071, 0.052, 12.498], [-2.274, 3.948, 12.707], [-2.564, 1.268, 12.698], [-0.144, 2.652, 12.789], [-4.229, -1.356, 14.739], [-4.277, 1.332, 14.803], [-1.944, 0.013, 14.954], [-1.961, 2.611, 15.013], [-3.468, 0.0, 17.065], [-1.152, 1.326, 17.139], [-3.481, 2.656, 17.092], [-1.144, 3.989, 17.124], [-0.373, -0.022, 19.312], [-2.689, -1.324, 19.301], [-0.386, 2.664, 19.369], [-2.719, 1.327, 19.355]]}}], "notes_on_the_results": {"notes": ["the chemical potentials given are in the middle of the range that the two crystals allow; the search could add or remove atoms at those, as if from a reservoir, and the interface energy includes what that gained; had the two crystals been their only source, with pure elements left over, the same cells would give about 1.5 J/m², or less if those elements reacted in turn"]}, "run_times": ["structure search with the learned potential PET-MAD, 2 runs (75 to 127 atoms): 587 to 1,043 s each on 16 vCPUs (AMD EPYC).", "r²SCAN relaxation in our DFT code (75 atoms): 68 s on 16 vCPUs (AMD EPYC).", "r²SCAN single point in our DFT code (75 atoms): 155 s on 16 vCPUs (AMD EPYC)."]}